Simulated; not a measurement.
{"material": "amorphous Hf₆₁Y₃₁Si₈ oxynitride with 8% N", "family": "amorphous high-κ oxides", "design": {"base": "Hf", "second": "Y", "second_percent": 31, "third": "Si", "third_percent": 8, "fourth": null, "fourth_percent": 0, "nitrogen": 8}, "nominal_atomic_percent": {"Hf": 21.99, "N": 5.12, "O": 58.84, "Si": 2.88, "Y": 11.18}, "method": "One cell of this glass, which learned potentials quenched from the melt and DFT then relaxed. One cell's values scatter about the glass's. Springs kept the hot anions from pairing. So fast a quench leaves more disorder than a real glass has, and the composition may really crystallise or unmix. VASP then calculated the cells in r²SCAN+rVV10 at one k-point, without spin. A cell counts as relaxed if no force is over 0.15 eV/Å. A learned potential proposes how the ions follow a strain or a field, and directions in which it slides are pinned. That can leave one cell's modulus a fifth too high. The moduli are Voigt's averages, an upper bound. Neighbours are counted within 1.32 times the cation's usual distance to its three nearest anions, and their means are over the cations. The mean bond length averages each kind of bond's median. The formation energy is from the elements' crystals and molecules, whose runs had their own cutoff and k-meshes, with no correction. The electrons' responses are plain r²SCAN's. The spectrum is of independent electrons on a finer mesh, with the empty bands raised by HSE06's shift. Tauc's line is fitted where α is 30,000 to 200,000 per cm, and no gap is given where it ends well below the cells' lowest transitions. The index is at 633 nm, from ε∞ in a finite field, with that spectrum's dispersion.", "check_against_measurements": {"summary": "Against measurements on dense films and bulk glasses of oxides and oxynitrides, this method's mean error, and its root-mean-square error in a change, were: density 1% low and 5% (45 cases); Young's modulus 18% low and 21% (29 cases); index 1% high and 3% (34 cases); dielectric constant κ 3% low and 37% (76 cases); Tauc gap 13% low and 23% (31 cases, and 1 with no value). Over amorphous materials of all sorts, they were 1% high and 2% for 50 bond lengths, and 1% high and 13% for 53 coordination numbers. No formation energy or thermal conductivity was compared.", "properties": {"density": {"bar": "met", "least_change_taken_as_resolved": "12%"}, "Young's modulus": {"bar": "missed, with an error in a change of 21% (23% among films), against a bar of 11% and 64% for predicting no change", "least_change_taken_as_resolved": "26%"}, "refractive index": {"bar": "missed, with an error in a change of 4.1% among films, against a bar of 3.5% and 19% for predicting no change", "least_change_taken_as_resolved": "7%"}, "dielectric constant κ": {"bar": "missed, with an error in a change of 37% (45% among films), against a bar of 15% and 90% for predicting no change", "least_change_taken_as_resolved": "57%"}, "Tauc gap": {"bar": "missed, with an error in a change of 23%, against a bar of 9% and 39% for predicting no change", "least_change_taken_as_resolved": "26%"}, "mean bond length": {"bar": "missed, with an error in a change of 2.7% among films, against a bar of 2% and 22% for predicting no change", "least_change_taken_as_resolved": "4%"}, "mean coordination number": {"bar": "missed, with an error in a change of 13% (15% among films), against a bar of 10% and 69% for predicting no change", "least_change_taken_as_resolved": "17%"}}}, "atoms_in_the_cell": {"Hf": 21, "N": 5, "O": 57, "Si": 3, "Y": 11}, "density_g_per_cm3": 7.628, "youngs_modulus_gpa": 132.278, "mean_coordination": 6.029, "mean_bond_length_angstrom": 2.139, "formation_energy_ev_per_atom": -3.541, "static_dielectric_constant": 19.01, "refractive_index": 2.062, "tauc_gap_ev": 4.92, "bulk_modulus_gpa": 126.319, "shear_modulus_gpa": 49.899, "electronic_dielectric_constant": 4.118, "hse06_gap_between_levels_at_gamma_ev": 4.922, "failures": [], "structure_from_the_learned_potential": {"cubic_cell_side_angstrom": 10.815, "positions_angstrom": {"Hf": [[6.38, 8.569, 1.953], [2.532, 5.46, 4.767], [10.679, 6.869, 8.386], [6.179, 3.587, 10.799], [2.665, 0.904, 5.288], [7.731, 6.498, 6.401], [0.862, 6.885, 2.059], [0.843, 4.407, 10.25], [9.229, 9.727, 1.524], [3.772, 6.232, 1.12], [0.868, 1.84, 2.125], [8.704, 3.254, 2.294], [2.775, 1.516, 10.402], [6.479, 0.68, 3.938], [6.44, 5.62, 3.44], [9.518, 1.632, 10.454], [1.716, 3.397, 7.277], [8.878, 8.821, 4.682], [10.2, 5.21, 4.354], [3.931, 3.249, 2.72], [1.545, 8.491, 5.451]], "N": [[0.985, 6.842, 4.152], [5.335, 6.88, 2.248], [7.688, 2.359, 0.603], [7.05, 4.42, 6.822], [8.168, 4.439, 4.296]], "O": [[10.519, 3.032, 3.401], [7.405, 4.813, 1.719], [2.2, 0.433, 1.212], [4.798, 0.285, 5.549], [4.101, 6.774, 10.014], [3.294, 7.144, 5.588], [3.379, 2.006, 7.148], [4.762, 4.363, 1.161], [6.305, 6.492, 8.074], [7.407, 8.088, 0.152], [10.37, 8.064, 1.14], [1.399, 5.424, 8.481], [8.182, 1.756, 3.46], [7.907, 8.449, 6.739], [6.597, 2.288, 5.363], [6.356, 6.992, 4.929], [3.16, 2.844, 4.555], [10.089, 5.504, 2.343], [8.184, 8.067, 2.757], [10.008, 0.578, 7.28], [7.82, 10.487, 5.122], [0.895, 4.567, 5.603], [10.632, 3.189, 8.278], [5.441, 9.637, 3.428], [7.363, 10.493, 2.02], [10.566, 9.32, 5.695], [7.442, 4.94, 9.809], [2.605, 7.869, 1.72], [0.591, 1.054, 9.842], [5.078, 4.421, 4.135], [1.469, 7.857, 7.457], [8.684, 10.579, 10.423], [5.075, 9.485, 0.617], [5.036, 1.582, 2.722], [9.414, 5.947, 7.322], [4.544, 8.599, 7.581], [2.389, 2.922, 1.342], [6.31, 10.311, 8.882], [9.148, 6.828, 4.93], [2.235, 3.187, 9.354], [9.882, 9.987, 3.38], [2.848, 9.555, 4.306], [5.392, 3.919, 8.814], [4.833, 1.881, 10.523], [8.411, 1.859, 8.674], [2.311, 10.241, 6.649], [9.103, 2.68, 6.139], [2.956, 10.678, 9.33], [1.298, 0.83, 3.766], [1.036, 1.876, 6.143], [10.407, 3.251, 0.667], [10.105, 0.804, 1.471], [10.204, 5.854, 10.071], [10.116, 8.767, 8.789], [1.737, 5.682, 0.604], [3.28, 4.757, 6.667], [2.86, 5.187, 2.847]], "Si": [[6.609, 4.903, 8.394], [9.595, 2.141, 7.612], [7.732, 3.446, 5.6]], "Y": [[4.863, 8.682, 5.32], [8.655, 6.367, 0.653], [0.952, 10.234, 8.363], [4.421, 0.001, 7.778], [8.407, 10.051, 8.148], [3.421, 9.821, 2.183], [3.284, 6.639, 7.902], [5.699, 8.202, 9.5], [6.464, 0.424, 0.127], [10.061, 0.984, 4.794], [4.868, 3.318, 6.245]]}}, "structure_relaxed_by_dft": {"cubic_cell_side_angstrom": 10.804, "positions_angstrom": {"Hf": [[6.365, 8.569, 1.949], [2.57, 5.413, 4.767], [10.671, 6.857, 8.364], [6.19, 3.604, 0.004], [2.653, 0.906, 5.286], [7.72, 6.487, 6.38], [0.864, 6.834, 2.068], [0.82, 4.392, 10.22], [9.217, 9.712, 1.495], [3.749, 6.222, 1.114], [0.862, 1.827, 2.127], [8.716, 3.28, 2.312], [2.772, 1.514, 10.393], [6.486, 0.683, 3.932], [6.397, 5.609, 3.416], [9.501, 1.642, 10.44], [1.724, 3.394, 7.284], [8.869, 8.807, 4.66], [10.211, 5.209, 4.388], [3.906, 3.25, 2.712], [1.558, 8.467, 5.456]], "N": [[0.989, 6.798, 4.167], [5.299, 6.897, 2.254], [7.694, 2.37, 0.611], [7.053, 4.413, 6.817], [8.141, 4.446, 4.279]], "O": [[10.52, 3.022, 3.417], [7.379, 4.808, 1.707], [2.202, 0.433, 1.216], [4.791, 0.315, 5.536], [4.107, 6.759, 10.007], [3.297, 7.12, 5.585], [3.368, 1.998, 7.148], [4.775, 4.376, 1.203], [6.28, 6.481, 8.053], [7.417, 8.108, 0.15], [10.361, 8.035, 1.158], [1.397, 5.411, 8.46], [8.191, 1.758, 3.448], [7.87, 8.435, 6.726], [6.595, 2.293, 5.341], [6.358, 6.981, 4.911], [3.13, 2.851, 4.55], [10.071, 5.47, 2.359], [8.165, 8.046, 2.741], [9.99, 0.586, 7.278], [7.83, 10.489, 5.13], [0.92, 4.545, 5.614], [10.616, 3.196, 8.292], [5.446, 9.64, 3.436], [7.358, 10.487, 2.019], [10.565, 9.314, 5.669], [7.428, 4.96, 9.802], [2.586, 7.852, 1.719], [0.606, 1.073, 9.834], [5.0, 4.469, 4.163], [1.479, 7.851, 7.462], [8.668, 10.582, 10.398], [5.064, 9.48, 0.616], [5.047, 1.605, 2.725], [9.448, 5.929, 7.242], [4.539, 8.584, 7.572], [2.387, 2.911, 1.34], [6.298, 10.306, 8.876], [9.133, 6.831, 4.909], [2.239, 3.19, 9.352], [9.861, 9.972, 3.356], [2.852, 9.525, 4.302], [5.385, 3.908, 8.805], [4.83, 1.904, 10.525], [8.383, 1.872, 8.657], [2.321, 10.221, 6.64], [9.105, 2.693, 6.125], [2.96, 10.667, 9.317], [1.294, 0.808, 3.765], [1.032, 1.86, 6.163], [10.399, 3.241, 0.682], [10.112, 0.781, 1.444], [10.178, 5.847, 10.046], [10.097, 8.755, 8.764], [1.729, 5.664, 0.581], [3.294, 4.732, 6.676], [2.816, 5.18, 2.817]], "Si": [[6.599, 4.897, 8.381], [9.582, 2.154, 7.604], [7.73, 3.449, 5.584]], "Y": [[4.866, 8.66, 5.31], [8.65, 6.374, 0.669], [0.952, 10.23, 8.346], [4.42, 10.798, 7.764], [8.39, 10.044, 8.115], [3.408, 9.793, 2.182], [3.302, 6.618, 7.898], [5.694, 8.199, 9.492], [6.45, 0.436, 0.126], [10.041, 0.968, 4.791], [4.875, 3.293, 6.271]]}}, "run_times": ["melt and quench on the learned potential PET-MAD-S 1.6 (with VASP's single points, to correct its pressure), 6 runs (97 to 100 atoms): 4,860 to 9,327 s each on 4 vCPUs (AMD EPYC, Intel Xeon).", "r²SCAN+rVV10 relaxation in VASP, 6 runs (97 to 100 atoms): 316 to 984 s each on 16 vCPUs (AMD EPYC, Intel Xeon).", "r²SCAN response to a field in VASP, 4 runs (97 to 100 atoms): 1,032 to 2,131 s each on 16 vCPUs (AMD EPYC, Intel Xeon).", "r²SCAN+rVV10 force constants in VASP, 4 runs (97 to 100 atoms): 682 to 1,213 s each on 16 vCPUs (AMD EPYC, Intel Xeon).", "r²SCAN+rVV10 elastic constants in VASP, 5 runs (97 to 100 atoms): 964 to 1,783 s each on 16 vCPUs (AMD EPYC, Intel Xeon).", "HSE06 levels in VASP, 4 runs (97 to 100 atoms): 280 to 319 s each on 16 vCPUs (AMD EPYC, Intel Xeon).", "r²SCAN optical spectrum in VASP, 4 runs (97 to 100 atoms): 580 to 1,190 s each on 16 vCPUs (AMD EPYC).", "r²SCAN+rVV10 elastic constants in VASP, with no result: 866 s on 16 vCPUs (AMD EPYC)."]}